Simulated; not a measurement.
{"formula": "V5SiB2", "space_group": "I4/mcm", "property": "surface energy and work function", "of": {"face": "(1 1 0)", "terminations": ["2 V, with V2Si2 at 0.65 Å beneath it as cut", "B, with V4B2 at 0.94 Å beneath it as cut"]}, "method": {"name": "r²SCAN on a slab", "program": "dft", "known_error": "In our r²SCAN tests, work functions were 0.2 eV too low on average and up to 0.7 (37 faces of 16 crystals), and five elements' mean surface energies within 21% of measurement; compounds' are untested."}, "notes": ["The surface stress is rough: in our test on one face of a metal, it went from 0.8 to 1.9 N/m with the mesh and the thickness.", "The cut breaks 41.4 V–V (2.59 to 3.10 Å), 23.0 V–B (2.22 to 2.31 Å) and 9.2 V–Si (2.45 Å) bonds per nm², for the two new faces together.", "The slab's two sides differ, so its energy and stress are their means, and any pair of numbers is in the order of the terminations.", "The slab is bare and stoichiometric. A learned potential (PET-OMat) chose its cut and starting positions, from which r²SCAN relaxed it, with its middle held. A reconstruction may have been missed, and no other thickness was tried."], "values": {"mean_surface_energy_J_per_m2": 3.41, "work_function_eV": [4.13, 4.8], "mean_tensile_surface_stress_averaged_over_directions_N_per_m": 1.7, "outer_atoms_move_out_from_slab_middle_A": [{"V": -0.18}, {"B": -0.23}]}, "structure": {"cell": {"a": 5.754, "c": 10.697}, "sites": [["V", "4c", 0, 0, 0], ["V", "16l", 0.1696, 0.6696, 0.1372], ["Si", "4a", 0, 0, 0.25], ["B", "8h", 0.3847, 0.8847, 0]], "relaxed_in": "r²SCAN", "starting_structure": "a measured one from the Crystallography Open Database", "slab": {"atoms": 48, "thickness_A": 12.2, "surface_cell": {"a": 6.72, "b": 6.72, "gamma": 105.5}}}, "ground_state": {"method": "r²SCAN", "program": "dft", "energy_above_hull_meV_per_atom": 0, "magnetic_order": "none"}, "notes_on_the_results": {"notes": ["Another cut of this face gives 3.5 J/m², as the mean of its two sides."]}, "run_times": {"this_property": ["The learned potential PET-OMat, first guess at the structure, which DFT may not use (16 atoms): 14 s on 4 vCPUs (Intel Xeon).", "The learned potential PET-OMat, screening and relaxations of candidate slabs, 3 runs (at most 112 atoms): from 79 s (1 face) to 2.6 min (13 faces) on 16 vCPUs (AMD EPYC), summing to 5.4 min.", "r²SCAN relaxation in a fixed cell (32 atoms, 49 k-points, cell with vacuum, 5 steps): 35 s on 16 vCPUs (AMD EPYC).", "r²SCAN relaxation in a fixed cell (32 atoms, 49 k-points, cell with vacuum, 4 steps): 57 s on 4 vCPUs (Intel Xeon 6975P-C).", "r²SCAN single point, 3 runs: from 53 s (32 atoms, 100 k-points, cell with vacuum) to 81 s (16 atoms, 1,300 k-points) on 4 vCPUs, summing to 3.5 min.", "r²SCAN relaxation in a fixed cell, 5 runs (cell with vacuum): from 45 s (48 atoms, 36 k-points, 5 steps) to 6.2 min (96 atoms, 21 k-points, 8 steps) on 16 vCPUs, summing to 14 min.", "r²SCAN single point, 10 runs: from 23 s (16 atoms, 1,296 k-points) to 8.7 min (96 atoms, 50 k-points, cell with vacuum) on 16 vCPUs, summing to 21 min.", "Together these used 11 vCPU-hours.", "These runs were for 7 cuts of its faces together."]}}